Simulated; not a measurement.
{"formula": "SrTeSe2", "space_group": "Pm", "property": "band gap under pressure", "method": {"name": "r²SCAN+rVV10, from cells of slightly less and more volume with the shape and atoms relaxed, at 0 K", "program": "dft", "known_error": "In our tests of r²SCAN on nine mostly stiff crystals without moments, the gap's dE/d ln V was on average 1.0 eV from the measured one and its dE/dP 7 meV per GPa, though a soft crystal's error per GPa can be many times that."}, "notes": ["The slopes leave out spin–orbit coupling, which can change them.", "The remaining notes are on the crystal's structure and ground state.", "Without spin–orbit coupling, a narrow gap in r²SCAN+rVV10 of a compound of Sb, Te, Hg or Tl can be too wide as well as too narrow.", "With spin–orbit coupling a gap in r²SCAN+rVV10 is usually too narrow, so it needn't be nearer the real one than the gap without."], "caution": "Some of these results are doubtful; see the notes after them.", "structure": {"cell": {"a": 4.434, "b": 7.746, "c": 7.077, "beta": 92.34}, "sites": [["Sr", "1a", 0, 0, 0], ["Sr", "1b", 0.0126, 0.5, 0.3013], ["Te", "1a", 0.2559, 0, 0.4734], ["Te", "1b", 0.3258, 0.5, 0.8731], ["Se", "2c", -0.0094, 0.25, 0.6492], ["Se", "2c", 0.5133, 0.2546, 0.1405]], "relaxed_in": "r²SCAN+rVV10", "starting_structure": "a calculated one from the Alexandria database"}, "values": {"gap_slope_with_pressure_meV_per_GPa": -21.1, "gap_slope_with_log_volume_eV": 0.68, "least_direct_gap_slope_with_log_volume_eV": 0.77, "hydrostatic_bulk_modulus_GPa": 32.1}, "ground_state": {"method": "r²SCAN+rVV10", "program": "dft", "energy_above_hull_meV_per_atom": 56, "band_gap_eV": 0.59, "band_gap_with_spin_orbit_eV": 0.47, "magnetic_order": "none"}, "notes_on_the_results": {"notes": ["With 2% less and more volume (steps of 0.02 in ln V), and the shape and atoms relaxed, the pressure changes by +0.67 and −0.61 GPa, which is a bulk modulus of 32.1 GPa. Each 1% of volume changes a by 0.51%, b by 0.17% and c by 0.33%, and the angles too.", "The r²SCAN+rVV10 gap changes by −12 meV when squeezed and by +15 meV when stretched, so dE/d ln V is 0.68 eV and dE/dP is −21.1 meV per GPa.", "The least direct gap changes by −15 meV when squeezed and by +16 meV when stretched, so its dE/d ln V is 0.77 eV and its dE/dP is −24.0 meV per GPa.", "A slope of under 1 eV in the volume is within the method's error, so even its sign is unsure."]}, "run_times": {"this_property": ["r²SCAN+rVV10 relaxation in a fixed cell, 7 runs (8 atoms, 168 k-points): from 21 s (4 steps) to 35 s (6 steps) on 16 vCPUs (AMD EPYC), summing to 3.1 min.", "r²SCAN+rVV10 single point with band energies, 3 runs (8 atoms, bands at 68 k-points): from 11 s to 12 s (both of those: 90 k-points) on 16 vCPUs (AMD EPYC), summing to 35 s.", "Together these used 58 vCPU-minutes."]}}